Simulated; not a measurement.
{"molecule": "AlF(NH2)2", "what": "The cross section and rate for the ionisation of diamidofluoroaluminium by electrons, with its polarisability, in the gas", "formula": "H4AlFN2", "ligands": {"NH2": "amido"}, "about": "Each species is calculated as one molecule in vacuum, in its lowest form found. Molecules are chosen to fill series, and some have never been made.", "series": ["The ions of MF(NH2)2, in the gas", "The ions of Al(NH2)2X, in the gas", "The ions of AlFX2, in the gas", "The ions of AlF₃₋ₙ(NH2)ₙ, in the gas", "The ions of AlF(NH2)ₙ, in the gas"], "method": {"structure": "The lowest form found of the neutral, a singlet, from starts that the learned potential OrbMol-v2 proposed. It was relaxed in ωB97X-D3(BJ), in PySCF.", "cross_section": "The binary-encounter-Bethe (BEB) model of Kim and Rudd (Phys. Rev. A 50, 3954), a formula with no fitted constant, on the binding and kinetic energies of Hartree–Fock orbitals from PySCF 2.15.1. Those are in def2-TZVP. The level with the largest share (100%) of the orbital that ωB97X-D3(BJ)'s ion lacks is moved to ωB97M-V's vertical ionisation energy, as is any that lies above that, and the others keep Hartree–Fock's energies, which are often too deep. The rates depend strongly on those levels, so they're rougher than the peak. It's the total over all the ions that a collision gives, but leaves out excitation followed by autoionisation. Orbitals of like energies are listed together. Atoms beyond Ne have that basis uncontracted, and SBKJC core potentials, after Huo and Kim (Chem. Phys. Lett. 319, 576). Ionisation from those cores is left out.", "on_G₀W₀'s_levels": "The same sum, on ωB97X-D3(BJ)'s orbitals in that basis, with their binding energies from PySCF's G₀W₀ (density-fitted, by analytic continuation), and with no level moved. Each estimates a band of the photoelectron spectrum, without spin–orbit coupling, though beyond about 20 eV a real band often breaks up into satellites. Levels that DFT puts deeper than 40 eV only keep DFT's energies, and are marked so. A level's make-up is Löwdin's, in the free atoms' orbitals.", "dipole_and_polarisability": "ωB97M-V without its VV10 term, in PySCF, with all electrons in x2c-TZVPPall and diffuse functions. The polarisability is the electronic part alone, from the dipole in small static fields."}, "checks_against_measurements": ["On 13 measured peak cross sections of main-group molecules (etchants, CO2 and halides of Si, Ga, Ge and Sn), BEB on Hartree–Fock's levels is off by a mean of 1.54 Å² (20.6%), and it misses the limits that were set beforehand (20% in values, 50% in their differences, and 85% of those with the right sign). Its mean signed error is -9.8%, and its largest is 3.71 Å². Its differences between related molecules are 38% off, and 10 of the 11 that are clearly not zero have the right sign. On those 13, BEB on G₀W₀'s levels is off by 22.7%, and misses the limits too. On 7 more (alcohols, oxides of nitrogen and C2H2), which are too few to judge, the two are off by 12.5% and 20.6%, or 16.1% and 19.5% with a rough value for SiMe4.", "The rates, and the cross sections away from the peak, aren't checked.", "On 240 measured photoelectron bands up to 20 eV, of 50 small closed-shell molecules with no metal (matched in order), G₀W₀ is off by a mean of 0.24 eV (1.6%) and at most 1.0 eV, which passes the limit of 3% that was set beforehand. On 58 measured first bands of closed shells, many with heavy atoms, G₀W₀ is off by a mean of 0.15 eV (1.3%) and at most 0.5 eV, which passes the limit of 3% that was set beforehand. Radicals' aren't checked.", "On 16 measured polarisabilities (of hydrides, halides, three metallocenes and OsO4), ωB97M-V is off by a mean of 0.31 Å³ (3.6%), which passes the limit of 6% that was set beforehand, as do its trends. It had no case like this one, so this counts as unchecked."], "vertical_ionisation_energy_eV": {"ωB97M-V": 9.81, "PBE0-D3(BJ)": 9.43, "r²SCAN-D4": 9.2, "B2GP-PLYP-D3(BJ)": 9.74, "CCSD(T)": 9.94}, "Hartree–Fock_orbitals_[binding_eV,kinetic_eV,electrons]": [[10.7, 39.8, 2, "moved to the ionisation energy"], [11.4, 36.3, 2], [14.7, 43.7, 2], [16.0, 45.5, 2], [16.5, 76.1, 4], [17.4, 40.0, 2], [17.6, 35.2, 2], [18.2, 66.7, 2], [30.2, 49.0, 4], [41.4, 103.9, 2], [422.5, 601.8, 4], [713.9, 1013.4, 2]], "BEB_cross_section_Å²": {"10 eV": 0.0226, "12 eV": 0.328, "15 eV": 0.963, "20 eV": 2.49, "30 eV": 5.1, "50 eV": 7.52, "70 eV": 8.22, "100 eV": 8.24, "200 eV": 6.83, "500 eV": 4.16, "1000 eV": 2.56}, "its_peak": {"eV": 84, "Å²": 8.32}, "BEB_rate_coefficient_for_Maxwellian_electrons_m³_per_s": {"kT = 2 eV": {"value": 1.7e-16, "with_the_methods'_highest_and_lowest_ionisation_energies": [1.6e-16, 2.3e-16]}, "kT = 3 eV": {"value": 1.4e-15, "with_the_methods'_highest_and_lowest_ionisation_energies": [1.3e-15, 1.7e-15]}, "kT = 5 eV": {"value": 9.3e-15, "with_the_methods'_highest_and_lowest_ionisation_energies": [9.1e-15, 1e-14]}, "kT = 10 eV": {"value": 5.1e-14, "with_the_methods'_highest_and_lowest_ionisation_energies": [5.1e-14, 5.4e-14]}}, "on_G₀W₀'s_levels": {"G₀W₀_levels_[binding_eV,kinetic_eV,electrons,make-up]": [[10.0, 40.9, 2, "99% N 2p"], [10.6, 37.3, 2, "86% N 2p"], [13.8, 59.2, 2, "51% N 2p, 37% F 2p"], [14.7, 78.9, 2, "94% F 2p"], [14.8, 62.5, 4, "53% F 2p, 34% N 2p"], [16.5, 51.0, 2, "41% F 2p, 38% N 2p"], [16.7, 36.4, 4, "64% N 2p, 30% H 1s"], [26.4, 49.9, 4, "62% N 2s, 28% H 1s"], [35.8, 104.6, 2, "89% F 2s"], [391.2, 601.4, 4, "100% N 1s", "DFT's"], [672.3, 1012.9, 2, "100% F 1s", "DFT's"]], "BEB_cross_section_Å²": {"10 eV": 0.00302, "12 eV": 0.379, "15 eV": 1.09, "20 eV": 2.96, "30 eV": 5.8, "50 eV": 8.37, "70 eV": 9.08, "100 eV": 9.06, "200 eV": 7.47, "500 eV": 4.53, "1000 eV": 2.78}, "its_peak": {"eV": 82, "Å²": 9.16}, "BEB_rate_coefficient_for_Maxwellian_electrons_m³_per_s": {"kT = 2 eV": 1.9e-16, "kT = 3 eV": 1.6e-15, "kT = 5 eV": 1.1e-14, "kT = 10 eV": 5.8e-14}, "agreement": "Its first level, at 9.97 eV, is 2% above ωB97M-V's vertical ionisation energy. Its peak is 10% above that on Hartree–Fock's levels, and its rate at kT = 3 eV is 15% above theirs."}, "in_ωB97M-V": {"dipole_moment_D": 2.32, "mean_polarisability_Å³": 6.19}, "atoms_in_ωB97X-D3(BJ)_Å": "Al 0.000 0.000 0.000; F 0.539 -1.279 0.906; N 0.801 0.325 -1.535; H 0.573 1.072 -2.170; H 1.561 -0.227 -1.899; N -1.347 0.947 0.628; H -1.810 0.750 1.500; H -1.761 1.748 0.181", "run_times": ["ωB97X-D3(BJ) relaxations of a neutral species, with its vibrations, and its single points in four functionals and with spin–orbit coupling, and its ions at that structure, its Hartree–Fock orbitals and its dipole in small fields, in PySCF (8 atoms): 300 s on 4 vCPUs (AMD EPYC).", "ωB97X-D3(BJ) single points of a neutral and its cation, with the neutral's Hartree–Fock orbitals and G0W0 levels, in PySCF (8 atoms): 38 s on 4 vCPUs (Intel Xeon)."]}